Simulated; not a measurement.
{"formula": "V3Al2C", "space_group": "P4_132", "property": "surface energy and work function", "of": {"face": "(1 1 1)", "terminations": ["V3C3, with 3 V at 0.63 Å beneath it as cut", "3 V, with 3 Al at 0.55 Å beneath it as cut"]}, "method": {"name": "r²SCAN on a slab", "program": "dft", "known_error": "In our r²SCAN tests, work functions were 0.2 eV too low on average and up to 0.7 (37 faces of 16 crystals), and five elements' mean surface energies within 21% of measurement; compounds' are untested."}, "notes": ["The surface stress is rough: in our test on one face of a metal, it went from 0.8 to 1.9 N/m with the mesh and the thickness.", "The cut breaks 35.4 V–Al (2.73 to 2.83 Å), 15.7 V–V (2.81 Å), 7.9 V–C (2.07 Å) and 3.9 Al–Al (2.47 Å) bonds per nm², for the two new faces together.", "The slab's two sides differ, so its energy and stress are their means, and any pair of numbers is in the order of the terminations.", "The slab is bare and stoichiometric. A learned potential (PET-OMat) chose its cut and starting positions, from which r²SCAN relaxed it, with its middle held. A reconstruction may have been missed, and no other thickness was tried."], "structure": {"cell": {"a": 6.639}, "sites": [["V", "12d", 0.125, 0.207, 0.457], ["Al", "8c", 0.0683, 0.0683, 0.0683], ["C", "4a", 0.375, 0.375, 0.375]], "relaxed_in": "r²SCAN", "starting_structure": "a guess, made by putting other elements into another crystal's structure, and relaxing or resizing it with learned potentials", "slab": {"atoms": 72, "thickness_A": 11.5, "surface_cell": {"a": 9.39, "b": 9.39, "gamma": 60.0}}}, "values": {"mean_surface_energy_J_per_m2": 2.54, "work_function_eV": [4.33, 4.14], "mean_tensile_surface_stress_averaged_over_directions_N_per_m": 0.6, "outer_atoms_move_out_from_slab_middle_A": [{"V": -0.13, "C": -0.19}, {"V": -0.2}]}, "ground_state": {"method": "r²SCAN", "program": "dft", "energy_above_hull_meV_per_atom": 26, "magnetic_order": "none"}, "notes_on_the_results": {"notes": ["Another cut of this face gives 2.62 J/m², as the mean of its two sides."]}, "run_times": {"this_property": ["The learned potential PET-OMat, first guess at the structure, which DFT may not use (24 atoms): 8 s on 4 vCPUs (Intel Xeon).", "The learned potential PET-OMat, screening and relaxations of candidate slabs, 4 runs: from 56 s (at most 112 atoms, 1 face) to 3.4 min (at most 112 atoms, 5 faces) on 16 vCPUs (AMD EPYC), summing to 9.5 min.", "r²SCAN relaxation in a fixed cell, 5 runs (cell with vacuum, 6 steps): from 79 s (72 atoms, 16 k-points) to 3.7 min (96 atoms, 16 k-points) on 16 vCPUs (Intel Xeon), summing to 11 min.", "r²SCAN single point, 9 runs: from 29 s (24 atoms, 810 k-points) to 4.6 min (96 atoms, 36 k-points, cell with vacuum) on 16 vCPUs (Intel Xeon), summing to 16 min.", "Together these used 9.8 vCPU-hours.", "These runs were for 5 cuts of its faces together."]}}